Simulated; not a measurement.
{"series": "Competing phases: rutile TiO₂ with 2 M for Ti in 8 formula units, with its cations in a quasi-random order, stress-free", "what_changes": "M", "about": "These values are gathered from the members' own records, and the series may have further members that aren't given here. A pair of members is compared in the methods that have both. The methods disagree on it if two put it in opposite orders, each by more than any stated margin, and it's otherwise too close to tell if one is within that margin. Signs are counted likewise. A percentage is null where the mean size is within the margin. Agreement between methods doesn't show that they're right.", "quantities": [{"quantity": "the anatase phase's energy over the rutile one's, in meV per formula unit", "methods_and_checks": ["DFT in VASP at 0 K, in small ordered cells, from structures that the learned potential PET-MAD proposed. Each functional has its own relaxations, but for HSE06, which is on the r²SCAN+rVV10 structures. Of the checks against measurements that bear on such cells, r²SCAN+rVV10 passed none and missed 1, as the members' records say. A doped cell is one arrangement in one shape of cell, either of which can decide the sign of a change. Every method here puts undoped anatase, brookite and α-PbO₂-type TiO₂ below rutile, though all three are measured to lie above it."], "members": [{"member": "Ce", "note": "As the cell repeats, its added Ce atoms form endless rows of sites under 4.7 Å apart. The rutile cell is partly rebuilt, since its framework has 1 bond that the ideal phase lacks. The anatase cell is partly rebuilt, since its framework has 2 bonds that the ideal phase lacks.", "r²SCAN+rVV10": -110.3, "PBEsol": -140.0, "LDA": -116.2, "HSE06": -191.2}, {"member": "Ge", "note": "As the cell repeats, its added Ge atoms form endless rows of sites under 4.7 Å apart.", "r²SCAN+rVV10": 36.9, "PBEsol": -27.5, "LDA": 3.8, "HSE06": -49.5}, {"member": "Hf", "note": "As the cell repeats, its added Hf atoms form endless rows of sites under 4.7 Å apart.", "r²SCAN+rVV10": -2.6, "PBEsol": -64.5, "LDA": -38.2, "HSE06": -92.0}, {"member": "Si", "note": "As the cell repeats, its added Si atoms form endless rows of sites under 4.7 Å apart.", "r²SCAN+rVV10": 20.4, "PBEsol": -37.4, "LDA": -14.1, "HSE06": -54.0}, {"member": "Sn", "note": "As the cell repeats, its added Sn atoms form endless rows of sites under 4.7 Å apart.", "r²SCAN+rVV10": 53.0, "PBEsol": -16.0, "LDA": 15.7, "HSE06": -39.0}, {"member": "Te", "note": "As the cell repeats, its added Te atoms form endless rows of sites under 4.7 Å apart.", "r²SCAN+rVV10": -50.6, "PBEsol": -71.3, "LDA": -21.7, "HSE06": -166.5}, {"member": "Zr", "note": "As the cell repeats, its added Zr atoms form endless rows of sites under 4.7 Å apart.", "r²SCAN+rVV10": -7.0, "PBEsol": -68.3, "LDA": -41.2, "HSE06": -95.3}], "agreement": {"margin": 1.5, "all methods": {"on_each_member's_sign": {"agree": 4, "disagree": 3}, "on_each_pair's_order": {"agree": 19, "disagree": 2}}, "PBEsol against r²SCAN+rVV10": {"on_each_member's_sign": {"agree": 4, "disagree": 3}, "on_each_pair's_order": {"agree": 21, "disagree": 0}, "mean_difference": -52.1, "mean_absolute_difference_as_percent_of_the_mean_size": 129.9, "mean_absolute_difference_in_changes_between_members_as_percent_of_their_mean_size": 31.5}, "LDA against r²SCAN+rVV10": {"on_each_member's_sign": {"agree": 6, "disagree": 1}, "on_each_pair's_order": {"agree": 19, "disagree": 2}, "mean_difference": -21.7, "mean_absolute_difference_as_percent_of_the_mean_size": 74.6, "mean_absolute_difference_in_changes_between_members_as_percent_of_their_mean_size": 37.5}, "HSE06 against r²SCAN+rVV10": {"on_each_member's_sign": {"agree": 4, "disagree": 3}, "on_each_pair's_order": {"agree": 21, "disagree": 0}, "mean_difference": -89.6, "mean_absolute_difference_as_percent_of_the_mean_size": 223.4, "mean_absolute_difference_in_changes_between_members_as_percent_of_their_mean_size": 21.6}}}, {"quantity": "the α-PbO₂-type phase's energy over the rutile one's, in meV per formula unit", "methods_and_checks": ["DFT in VASP at 0 K, in small ordered cells, from structures that the learned potential PET-MAD proposed. Each functional has its own relaxations, but for HSE06, which is on the r²SCAN+rVV10 structures. Of the checks against measurements that bear on such cells, r²SCAN+rVV10 passed none and missed 1, as the members' records say. A doped cell is one arrangement in one shape of cell, either of which can decide the sign of a change. Every method here puts undoped anatase, brookite and α-PbO₂-type TiO₂ below rutile, though all three are measured to lie above it."], "members": [{"member": "Ce", "note": "As the cell repeats, its added Ce atoms form endless rows of sites under 4.7 Å apart. The rutile cell is partly rebuilt, since its framework has 1 bond that the ideal phase lacks. The α-PbO₂-type cell is partly rebuilt, since its framework has 2 bonds that the ideal phase lacks.", "r²SCAN+rVV10": -122.6, "PBEsol": -101.7, "LDA": -113.4, "HSE06": -105.5}, {"member": "Ge", "note": "As the cell repeats, its added Ge atoms form endless rows of sites under 4.7 Å apart.", "r²SCAN+rVV10": -32.1, "PBEsol": -31.9, "LDA": -41.0, "HSE06": -10.5}, {"member": "Hf", "note": "As the cell repeats, its added Hf atoms form endless rows of sites under 4.7 Å apart.", "r²SCAN+rVV10": -53.3, "PBEsol": -46.2, "LDA": -56.3, "HSE06": -32.2}, {"member": "Si", "note": "As the cell repeats, its added Si atoms form endless rows of sites under 4.7 Å apart.", "r²SCAN+rVV10": -25.6, "PBEsol": -26.5, "LDA": -42.8, "HSE06": 2.9}, {"member": "Sn", "note": "As the cell repeats, its added Sn atoms form endless rows of sites under 4.7 Å apart.", "r²SCAN+rVV10": -38.6, "PBEsol": -35.5, "LDA": -42.0, "HSE06": -18.8}, {"member": "Te", "note": "As the cell repeats, its added Te atoms form endless rows of sites under 4.7 Å apart.", "r²SCAN+rVV10": -60.1, "PBEsol": -43.0, "LDA": -47.2, "HSE06": -46.9}, {"member": "Zr", "note": "As the cell repeats, its added Zr atoms form endless rows of sites under 4.7 Å apart.", "r²SCAN+rVV10": -66.1, "PBEsol": -55.0, "LDA": -68.2, "HSE06": -39.0}], "agreement": {"margin": 1.5, "all methods": {"on_each_member's_sign": {"agree": 6, "disagree": 1}, "on_each_pair's_order": {"agree": 16, "disagree": 3, "too_close_to_tell": 2}}, "PBEsol against r²SCAN+rVV10": {"on_each_member's_sign": {"agree": 7, "disagree": 0}, "on_each_pair's_order": {"agree": 20, "disagree": 1}, "mean_difference": 8.37, "mean_absolute_difference_as_percent_of_the_mean_size": 15.2, "mean_absolute_difference_in_changes_between_members_as_percent_of_their_mean_size": 28.2}, "LDA against r²SCAN+rVV10": {"on_each_member's_sign": {"agree": 7, "disagree": 0}, "on_each_pair's_order": {"agree": 17, "disagree": 2, "too_close_to_tell": 2}, "mean_difference": -1.79, "mean_absolute_difference_as_percent_of_the_mean_size": 14.2, "mean_absolute_difference_in_changes_between_members_as_percent_of_their_mean_size": 33.6}, "HSE06 against r²SCAN+rVV10": {"on_each_member's_sign": {"agree": 6, "disagree": 1}, "on_each_pair's_order": {"agree": 20, "disagree": 1}, "mean_difference": 21.2, "mean_absolute_difference_as_percent_of_the_mean_size": 37.2, "mean_absolute_difference_in_changes_between_members_as_percent_of_their_mean_size": 17.8}}}, {"quantity": "the brookite phase's energy over the rutile one's, in meV per formula unit", "methods_and_checks": ["DFT in VASP at 0 K, in small ordered cells, from structures that the learned potential PET-MAD proposed. Each functional has its own relaxations, but for HSE06, which is on the r²SCAN+rVV10 structures. Of the checks against measurements that bear on such cells, r²SCAN+rVV10 passed none and missed 1, as the members' records say. A doped cell is one arrangement in one shape of cell, either of which can decide the sign of a change. Every method here puts undoped anatase, brookite and α-PbO₂-type TiO₂ below rutile, though all three are measured to lie above it."], "members": [{"member": "Ce", "note": "As the cell repeats, its added Ce atoms form endless rows of sites under 4.7 Å apart. The rutile cell is partly rebuilt, since its framework has 1 bond that the ideal phase lacks.", "r²SCAN+rVV10": -27.4, "PBEsol": -51.5, "LDA": -31.8, "HSE06": -73.7}, {"member": "Ge", "note": "As the cell repeats, its added Ge atoms form endless rows of sites under 4.7 Å apart.", "r²SCAN+rVV10": 7.6, "PBEsol": -20.6, "LDA": -9.7, "HSE06": -15.0}, {"member": "Hf", "note": "As the cell repeats, its added Hf atoms form endless rows of sites under 4.7 Å apart.", "r²SCAN+rVV10": -21.4, "PBEsol": -47.1, "LDA": -38.9, "HSE06": -48.5}, {"member": "Si", "note": "As the cell repeats, its added Si atoms form endless rows of sites under 4.7 Å apart.", "r²SCAN+rVV10": -19.7, "PBEsol": -46.7, "LDA": -43.7, "HSE06": -32.3}, {"member": "Sn", "note": "As the cell repeats, its added Sn atoms form endless rows of sites under 4.7 Å apart.", "r²SCAN+rVV10": 26.4, "PBEsol": -1.4, "LDA": 11.6, "HSE06": -0.5}, {"member": "Te", "note": "As the cell repeats, its added Te atoms form endless rows of sites under 4.7 Å apart.", "r²SCAN+rVV10": -19.3, "PBEsol": -36.9, "LDA": -20.5, "HSE06": -60.9}, {"member": "Zr", "note": "As the cell repeats, its added Zr atoms form endless rows of sites under 4.7 Å apart.", "r²SCAN+rVV10": -28.0, "PBEsol": -52.0, "LDA": -43.3, "HSE06": -53.8}], "agreement": {"margin": 1.5, "all methods": {"on_each_member's_sign": {"agree": 5, "disagree": 1, "too_close_to_tell": 1}, "on_each_pair's_order": {"agree": 13, "disagree": 7, "too_close_to_tell": 1}}, "PBEsol against r²SCAN+rVV10": {"on_each_member's_sign": {"agree": 5, "disagree": 1, "too_close_to_tell": 1}, "on_each_pair's_order": {"agree": 18, "disagree": 0, "too_close_to_tell": 3}, "mean_difference": -24.9, "mean_absolute_difference_as_percent_of_the_mean_size": 116.4, "mean_absolute_difference_in_changes_between_members_as_percent_of_their_mean_size": 18.0}, "LDA against r²SCAN+rVV10": {"on_each_member's_sign": {"agree": 6, "disagree": 1}, "on_each_pair's_order": {"agree": 15, "disagree": 3, "too_close_to_tell": 3}, "mean_difference": -13.5, "mean_absolute_difference_as_percent_of_the_mean_size": 63.1, "mean_absolute_difference_in_changes_between_members_as_percent_of_their_mean_size": 41.3}, "HSE06 against r²SCAN+rVV10": {"on_each_member's_sign": {"agree": 5, "disagree": 1, "too_close_to_tell": 1}, "on_each_pair's_order": {"agree": 17, "disagree": 2, "too_close_to_tell": 2}, "mean_difference": -29.0, "mean_absolute_difference_as_percent_of_the_mean_size": 135.4, "mean_absolute_difference_in_changes_between_members_as_percent_of_their_mean_size": 59.7}}}, {"quantity": "its energy over the compounds into which it could split, in meV per formula unit", "methods_and_checks": ["DFT in VASP at 0 K, in small ordered cells, from structures that the learned potential PET-MAD proposed. Each functional has its own relaxations, but for HSE06, which is on the r²SCAN+rVV10 structures. For such cells it has no check against measurements. A doped cell is one arrangement in one shape of cell, either of which can decide the sign of a change."], "members": [{"member": "Ge", "note": "As the cell repeats, its added Ge atoms form endless rows of sites under 4.7 Å apart.", "r²SCAN+rVV10": 62.3, "PBEsol": 57.9, "LDA": 62.9, "HSE06": 63.3}, {"member": "Sn", "note": "As the cell repeats, its added Sn atoms form endless rows of sites under 4.7 Å apart.", "r²SCAN+rVV10": 70.1, "PBEsol": 72.9, "LDA": 78.6, "HSE06": 69.7}], "agreement": {"margin": 1.5, "all methods": {"on_each_member's_sign": {"agree": 2, "disagree": 0}, "on_each_pair's_order": {"agree": 1, "disagree": 0}}, "PBEsol against r²SCAN+rVV10": {"on_each_member's_sign": {"agree": 2, "disagree": 0}, "on_each_pair's_order": {"agree": 1, "disagree": 0}, "mean_difference": -0.8, "mean_absolute_difference_as_percent_of_the_mean_size": 5.4, "mean_absolute_difference_in_changes_between_members_as_percent_of_their_mean_size": 92.3}, "LDA against r²SCAN+rVV10": {"on_each_member's_sign": {"agree": 2, "disagree": 0}, "on_each_pair's_order": {"agree": 1, "disagree": 0}, "mean_difference": 4.55, "mean_absolute_difference_as_percent_of_the_mean_size": 6.9, "mean_absolute_difference_in_changes_between_members_as_percent_of_their_mean_size": 101.3}, "HSE06 against r²SCAN+rVV10": {"on_each_member's_sign": {"agree": 2, "disagree": 0}, "on_each_pair's_order": {"agree": 1, "disagree": 0}, "mean_difference": 0.3, "mean_absolute_difference_as_percent_of_the_mean_size": 1.1, "mean_absolute_difference_in_changes_between_members_as_percent_of_their_mean_size": 17.9}}}, {"quantity": "the baddeleyite-type phase's energy over the rutile one's, in meV per formula unit", "methods_and_checks": ["DFT in VASP at 0 K, in small ordered cells, from structures that the learned potential PET-MAD proposed. Each functional has its own relaxations, but for HSE06, which is on the r²SCAN+rVV10 structures. Of the checks against measurements that bear on such cells, r²SCAN+rVV10 passed none and missed 1, as the members' records say. A doped cell is one arrangement in one shape of cell, either of which can decide the sign of a change. Every method here puts undoped anatase, brookite and α-PbO₂-type TiO₂ below rutile, though all three are measured to lie above it."], "members": [{"member": "Hf", "note": "As the cell repeats, its added Hf atoms form endless rows of sites under 4.7 Å apart.", "r²SCAN+rVV10": 12.1, "PBEsol": -18.6, "LDA": -77.0, "HSE06": 85.5}, {"member": "Zr", "note": "As the cell repeats, its added Zr atoms form endless rows of sites under 4.7 Å apart.", "r²SCAN+rVV10": 6.8, "PBEsol": -24.6, "LDA": -81.0, "HSE06": 77.8}], "agreement": {"margin": 1.5, "all methods": {"on_each_member's_sign": {"agree": 0, "disagree": 2}, "on_each_pair's_order": {"agree": 1, "disagree": 0}}, "PBEsol against r²SCAN+rVV10": {"on_each_member's_sign": {"agree": 0, "disagree": 2}, "on_each_pair's_order": {"agree": 1, "disagree": 0}, "mean_difference": -31.1, "mean_absolute_difference_as_percent_of_the_mean_size": 328.6, "mean_absolute_difference_in_changes_between_members_as_percent_of_their_mean_size": 13.2}, "LDA against r²SCAN+rVV10": {"on_each_member's_sign": {"agree": 0, "disagree": 2}, "on_each_pair's_order": {"agree": 1, "disagree": 0}, "mean_difference": -88.4, "mean_absolute_difference_as_percent_of_the_mean_size": 936.0, "mean_absolute_difference_in_changes_between_members_as_percent_of_their_mean_size": 24.5}, "HSE06 against r²SCAN+rVV10": {"on_each_member's_sign": {"agree": 2, "disagree": 0}, "on_each_pair's_order": {"agree": 1, "disagree": 0}, "mean_difference": 72.2, "mean_absolute_difference_as_percent_of_the_mean_size": 764.0, "mean_absolute_difference_in_changes_between_members_as_percent_of_their_mean_size": 45.3}}}]}